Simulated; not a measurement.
{"formula": "BaIr2O6", "space_group": "P-31m", "property": "magnetic ground state among collinear orders", "method": {"name": "r²SCAN", "program": "dft", "known_error": "On oxides and halides that come out as metals without a U in our tests, it told rightly whether a magnet has a net moment or is an antiferromagnet in 25 of 44, and gave moments to 32 of 38 that have no magnetic order."}, "notes": ["The moments are spins alone, and a site's is that within a sphere whose radius is about 0.4 of its atom's shortest bond. That holds only a third to three quarters of a 4d or 5d ion's spin.", "The values with spin–orbit coupling rest on a further run, with no atom moved and the spins started along c. All the others leave it out.", "Without a U, r²SCAN can turn an insulating oxide or halide with moments into a metal.", "r²SCAN can give a metal moments that are too large, or that the real one lacks, and can choose the wrong order."], "caution": "Some of these results are doubtful; see the notes after them.", "values": {"magnetic_order": "antiferromagnetic", "kind_of_order_is_decided_in_this_method": true, "net_moment_μB_per_formula_unit": 0.0, "site_moments_μB": {"Ir": [0.4, -0.4]}, "with_spin_orbit": {"sizes_of_spin_moments_μB": {"Ir": 0.0}}, "without_it_on_the_same_k_points": {"sizes_of_spin_moments_μB": {"Ir": 0.4}}, "list_of_orders": [{"order": "the ground state's order (spins opposed in all of the Ir–Ir pairs at 3.07 Å and all at 5.54 Å)", "energy_meV_per_magnetic_atom": -11.0}, {"order": "spins opposed in all of the Ir–Ir pairs at 3.07 Å and none at 5.54 Å", "energy_meV_per_magnetic_atom": -10.5}, {"order": "no moments", "energy_meV_per_magnetic_atom": 0}]}, "structure": {"cell": {"a": 5.315, "c": 5.557}, "sites": [["Ba", "1a", 0, 0, 0], ["Ir", "2d", "1/3", "2/3", 0.5], ["O", "6k", 0.3948, 0, 0.3066]], "relaxed_in": "r²SCAN", "starting_structure": "a calculated one from the Open Quantum Materials Database"}, "ground_state": {"method": "r²SCAN", "program": "dft", "energy_above_hull_meV_per_atom": 20}, "notes_on_the_results": {"notes": ["By their coarse meshes of k-points, the list's energies can be several meV off.", "Spins are opposed in all of the Ir–Ir pairs at 3.07 Å.", "This is the lowest state found from nine collinear starts. The list's distances and energies, per Ir, are from rougher runs with fewer k-points, on the structure relaxed from parallel spins. With the two compared states relaxed and with the full k-points, this state lies 12.5 meV per Ir below the state without moments.", "Spin–orbit coupling takes the ground state's density of states at the Fermi level from 0.10 to 0.03 per eV per atom.", "The moments vanish in a run with spin–orbit coupling, so the magnetic order that is given may exist only without it."]}}